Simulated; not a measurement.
{"formula": "Ca5MnP4", "space_group": "Cm", "property": "effective masses", "method": {"name": "r²SCAN without spin–orbit coupling or phonons, as the bare bands' conductivity masses, averaged over each edge's carriers at 300 K", "program": "The DFT code and BoltzTraP2 26.3.1", "known_error": "We have no test on magnets, whose masses depend strongly on the functional."}, "notes": ["A carrier's mass is the harmonic mean over directions.", "The distance to the next band is the least at one k-point, among the states within 0.1 eV of the edge.", "The moments are held in their order, which a real crystal may have lost at 300 K. Another order, even of nearly the same energy, can halve or double a heavy mass.", "The remaining notes are on the crystal's structure and ground state.", "r²SCAN can choose the wrong magnetic order, or give one to a crystal that really has none."], "caution": "Some of these results are doubtful; see the notes after them.", "structure": {"cell": {"a": 16.549, "b": 4.073, "c": 7.19, "beta": 91.89}, "sites": [["Ca", "2a", 0, 0, 0], ["Ca", "2a", 0.0644, 0, 0.4855], ["Ca", "2a", 0.2062, 0, 0.943], ["Ca", "2a", 0.387, 0, 0.6375], ["Ca", "2a", 0.8401, 0, 0.2471], ["Mn", "2a", 0.7167, 0, 0.5913], ["P", "2a", 0.2317, 0, 0.3942], ["P", "2a", 0.467, 0, 0.2864], ["P", "2a", 0.5892, 0, 0.7851], ["P", "2a", 0.8244, 0, 0.8499]], "relaxed_in": "r²SCAN", "starting_structure": "a calculated one from the Open Quantum Materials Database"}, "values": {"electron_mass_mₑ": 1.8, "electron_masses_by_direction_mₑ": {"along b": 0.84, "at 11° from [101]": 2.9, "at 32° from [10−1]": 7.7}, "electron_density_of_states_mass_mₑ": 2.6, "effective_density_of_conduction_states_at_300_K_per_cm3": 1e+20, "distance_to_the_next_conduction_band_of_its_spin_eV": 0.11, "hole_mass_mₑ": 1.4, "hole_masses_by_direction_mₑ": {"along b": 0.62, "at 32° from [101]": 3.0, "at 11° from [10−1]": 7.3}, "hole_density_of_states_mass_mₑ": 2.7, "effective_density_of_valence_states_at_300_K_per_cm3": 1.1e+20, "distance_to_the_next_valence_band_of_its_spin_eV": 0.02}, "ground_state": {"method": "r²SCAN", "program": "dft", "energy_above_hull_meV_per_atom": 39, "magnetic_order": "antiferromagnetic"}, "notes_on_the_results": {"notes": ["HSE06 puts a band edge in another valley, so the masses may differ from these.", "The magnetic cell is twice as large as the crystal's primitive cell. That folds the bands, so the next band can be the same one, brought from another wavevector.", "The remaining notes are on the crystal's structure and ground state.", "Without a U, the gap in r²SCAN of a compound with moments on an open d shell can be several times too narrow."]}, "run_times": {"this_property": ["r²SCAN single point with band energies (20 atoms, 90 k-points, bands at 61 k-points, spin-polarised): 68 s on 16 vCPUs (AMD EPYC).", "r²SCAN single point with band energies, 4 runs (20 atoms, 90 k-points, spin-polarised): from 1.7 min (bands at 264 k-points) to 2.3 min (bands at 320 k-points) on 16 vCPUs (AMD EPYC), summing to 8.0 min.", "BoltzTraP2, band interpolation and Boltzmann transport (20 atoms, 20 bands, 587 irreducible k-points): 12 s on 4 vCPUs (AMD EPYC).", "Together these used 2.4 vCPU-hours."]}}